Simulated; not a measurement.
{"reaction": "SiMe3(dmae) → SiMe3 + dmae", "what": "Loss of dmae from (2-dimethylaminoethoxy)trimethylsilane as a radical, in the gas", "ligands": {"Me": "methyl", "dmae": "2-dimethylaminoethoxo"}, "about": "Each species is calculated as one uncharged molecule in vacuum, in its lowest form found, whatever its form in a real solid, liquid or vapour. Molecules are chosen to fill series, and some have never been made.", "series": ["Loss of dmae from MMe3(dmae) as a radical, in the gas", "Loss of X from SiMe3X as a radical, in the gas", "Loss of dmae from Si(dmae)Z3 as a radical, in the gas"], "method": {"program": "The DFT code, in Gaussian basis sets, with all electrons and scalar relativity (X2C).", "structures": "Shapes, conformers and spins were searched with the learned potential OrbMol-v2. The lowest few of each spin were then relaxed in PBE0-D3(BJ), which also gave the harmonic vibrations. That used x2c-TZVPPall on C and H, and the energies' basis on other atoms.", "energies": "Single points on those structures, each with a search for lower electronic states, in x2c-TZVPPall (quadruple zeta from K on) with added diffuse functions, and with no counterpoise correction. Open shells are unrestricted, and so is a singlet where that lowers it. Each species has the spin that is lowest in ωB97M-V, which is the main method. ωB97M(2) is a double hybrid.", "CCSD(T)": "On restricted Hartree–Fock orbitals, in x2c-TZVPPall, plus MP2's change on going to x2c-QZVPPall with added diffuse functions. Hf to Hg instead have cc-pwCVTZ-PP and cc-pwCVQZ-PP, with core potentials. The valence is correlated, with any shells just under it, and the rest is frozen. It isn't extrapolated to a complete basis.", "thermal_terms": "An ideal gas at 1 bar, of rigid rotors with PBE0-D3(BJ)'s unscaled harmonic vibrations. The entropy of modes under about 100 cm⁻¹ is damped by Grimme's formula. Only one conformer counts, so entropies and free energies of floppy molecules are rough. All the methods share these terms, and the spin–orbit shift.", "charges_and_bond_orders": "Intrinsic charges and spin populations come from the DFT code's own form of intrinsic atomic orbitals, and bond orders are Wiberg–Mayer indices in similar orbitals.", "spin_orbit_coupling": "Only degenerate radicals' first-order lowering is counted, from their PBE0 orbitals, or for a free atom from the DFT code's built-in PBE atom."}, "check_against_measurements": "This reaction counts as unchecked, as the check had too few cases like it. On 36 measured main-group bond enthalpies (nearly all to H, halogens or alkyls, and none of them to Ga or In), ωB97M-V is off by a mean of 10 kJ/mol (3.1%), and passes the marks that were set beforehand.", "check_of_the_search": "Of 139 random reactions that were searched again, with 2.5 times the effort and other random starts, 0 of 263 species and 2 of 32 saddles came out over 4 kJ/mol lower. The largest fall in a barrier was 41 kJ/mol (13%). The reaction enthalpies moved by a mean of 0.1 kJ/mol (0.04%). That leaves out 1 whose repeat hadn't ended.", "products_less_reactants": {"enthalpy_at_298_K_kJ_per_mol": {"ωB97M-V": 494.6, "PBE0-D3(BJ)": 450.1, "r²SCAN-D4": 432.6, "ωB97M(2)": 493.2, "CCSD(T)": 497.9}, "agreement": "The 5 values agree on its sign. They span 65 kJ/mol, or 13% of ωB97M-V's.", "its_parts_kJ_per_mol": {"ωB97M-V electronic energy": 508.4, "spin–orbit shift": 0.0, "PBE0-D3(BJ) zero-point energy": -15.5, "heating to 298 K": 1.6}, "PBE0-D3(BJ)_entropy_at_298_K_J_per_mol_K": 195, "ωB97M-V_Gibbs_energy_at_1_bar_kJ_per_mol": {"298 K": 436, "500 K": 395, "700 K": 353}, "D3(BJ)_dispersion's_part_of_PBE0's_value_kJ_per_mol": 17.6}, "the_broken_bond_in_PBE0-D3(BJ)": {"ligand": "dmae", "binds": "by 1 of its 2 possible donor atoms", "distances_Å": {"Si–O": 1.656, "Si–N": 3.46}, "sum_of_those_bonds'_orders": 0.77, "relaxed_force_constant_N_per_m": 424, "ligand's_intrinsic_charge_e": -0.45, "ligand's_Bader_charge_e": -0.83, "electronic_energy_to_part_the_unrelaxed_fragments_kJ_per_mol": 490, "their_relaxation_afterwards_kJ_per_mol": {"the rest": -1, "the ligand": -26}}, "ceilings_on_the_rate": {"method": "A rough ceiling, as no path was searched: the equilibrium constant, times the rate at which the two products would rejoin if every collision of hard spheres 5 Å across did so, and at most kT/h. A barrier to rejoining, a change of spin or the need to line up makes the real rate lower, perhaps by powers of ten. It's the forward rate alone, in the high-pressure limit, so a small molecule at a reactor's pressure can be far slower, and a surface far faster. The rates aren't checked against measurements, and an error of 10 kJ/mol changes one 8-fold at 300 °C. The methods share their entropies, whose error can be tenfold too, and isn't in the spread.", "200 °C": {"log10_of_the_rate_per_s": {"ωB97M-V": -34.4, "PBE0-D3(BJ)": -29.5, "r²SCAN-D4": -27.6, "ωB97M(2)": -34.3, "CCSD(T)": -34.8}, "spread_across_methods_in_powers_of_ten": 7.2, "in_ωB97M-V": {"set_by": "the products' parting", "ΔH_kJ_per_mol": 494, "log10_of_the_prefactor_of_exp(−ΔH/RT)_per_s": 20.1}}, "300 °C": {"log10_of_the_rate_per_s": {"ωB97M-V": -24.9, "PBE0-D3(BJ)": -20.8, "r²SCAN-D4": -19.2, "ωB97M(2)": -24.7, "CCSD(T)": -25.2}, "spread_across_methods_in_powers_of_ten": 6.0, "in_ωB97M-V": {"set_by": "the products' parting", "ΔH_kJ_per_mol": 493, "log10_of_the_prefactor_of_exp(−ΔH/RT)_per_s": 20.0}}, "400 °C": {"log10_of_the_rate_per_s": {"ωB97M-V": -18.1, "PBE0-D3(BJ)": -14.7, "r²SCAN-D4": -13.3, "ωB97M(2)": -18.0, "CCSD(T)": -18.4}, "spread_across_methods_in_powers_of_ten": 5.1, "in_ωB97M-V": {"set_by": "the products' parting", "ΔH_kJ_per_mol": 492, "log10_of_the_prefactor_of_exp(−ΔH/RT)_per_s": 20.0}}}, "species": [{"species": "SiMe3(dmae)", "name": "(2-dimethylaminoethoxy)trimethylsilane", "formula": "C7H19NOSi", "spin": "singlet", "starts_relaxed": {"by the learned potential": 40, "by DFT, until clearly higher": 3}, "in_PBE0-D3(BJ)": {"bonds_to_the_centre": [{"ligand": "Me", "count": 3, "distances_Å": {"Si–C": 1.87}, "bond_order": 0.86, "relaxed_force_constant_N_per_m": 284, "ligand's_intrinsic_charge_e": -0.32}, {"ligand": "dmae", "count": 1, "binds": "by 1 of its 2 possible donor atoms", "distances_Å": {"Si–O": 1.656, "Si–N": 3.46}, "sum_of_those_bonds'_orders": 0.77, "relaxed_force_constant_N_per_m": 424, "ligand's_intrinsic_charge_e": -0.45}], "angles_degrees": {"C–Si–C": [109, 110], "C–Si–O": [105, 111]}, "centre's_charge_e": {"intrinsic": 1.39, "Bader": 2.97}, "dipole_moment_D": 1.62, "highest_filled_level_eV": -6.37, "orbital_gap_eV": 6.13, "zero_point_energy_kJ_per_mol": 671.2, "entropy_at_298_K_J_per_mol_K": 497, "strongest_harmonic_infrared_bands_[cm⁻¹,km/mol]": [[858, 220], [873, 103], [1174, 108], [1196, 160], [2943, 195]], "atoms_Å": "Si 0.000 0.000 0.000; C -0.549 -0.324 1.758; H -1.081 0.532 2.179; H -1.231 -1.178 1.780; H 0.299 -0.558 2.403; C -1.484 0.259 -1.102; H -1.169 0.513 -2.117; H -2.098 -0.643 -1.157; H -2.110 1.074 -0.733; C 0.998 -1.439 -0.646; H 1.384 -1.224 -1.646; H 1.842 -1.646 0.013; H 0.381 -2.338 -0.714; O 0.848 1.418 -0.103; C 1.610 2.067 0.876; C 3.010 1.499 0.997; N 3.043 0.198 1.635; C 4.214 -0.558 1.259; C 2.937 0.296 3.072; H 1.102 2.039 1.848; H 1.687 3.119 0.587; H 3.409 1.399 -0.014; H 3.652 2.226 1.529; H 5.155 -0.079 1.580; H 4.245 -0.681 0.176; H 4.173 -1.551 1.713; H 2.871 -0.702 3.508; H 2.037 0.843 3.355; H 3.804 0.812 3.522"}}, {"species": "SiMe3", "name": "trimethylsilicon", "formula": "C3H9Si", "spin": "doublet", "⟨S²⟩_in_ωB97M-V": 0.751, "starts_relaxed": {"by the learned potential": 16, "by DFT, until clearly higher": 1}, "in_PBE0-D3(BJ)": {"bonds_to_the_centre": [{"ligand": "Me", "count": 3, "distances_Å": {"Si–C": 1.879}, "bond_order": 0.93, "relaxed_force_constant_N_per_m": 273, "ligand's_intrinsic_charge_e": -0.28}], "angles_degrees": {"C–Si–C": [110]}, "centre's_charge_e": {"intrinsic": 0.85, "Bader": 2.1}, "centre's_intrinsic_spin_population": 0.89, "dipole_moment_D": 0.73, "highest_filled_level_eV": -5.2, "orbital_gap_eV": 3.71, "zero_point_energy_kJ_per_mol": 287.4, "entropy_at_298_K_J_per_mol_K": 337, "strongest_harmonic_infrared_bands_[cm⁻¹,km/mol]": [[725, 30], [860, 192], [1261, 46], [3029, 30], [3112, 22]], "atoms_Å": "Si 0.000 0.000 0.000; C 0.054 0.152 1.872; H -0.564 -0.611 2.349; H 1.072 0.048 2.250; H -0.323 1.133 2.182; C 1.090 1.308 -0.794; H 0.731 2.309 -0.529; H 1.080 1.225 -1.882; H 2.124 1.222 -0.457; C -1.767 0.159 -0.618; H -2.412 -0.603 -0.177; H -2.173 1.140 -0.350; H -1.819 0.059 -1.704"}}, {"species": "dmae", "name": "2-dimethylaminoethoxyl radical", "formula": "C4H10NO", "smiles": "CN(C)CC[O]", "spin": "doublet", "⟨S²⟩_in_ωB97M-V": 0.758}], "run_times": ["search over shapes, conformers and spins, with the learned potential OrbMol-v2, 3 runs (13 to 29 atoms): 18 to 216 s each on 4 vCPUs (AMD EPYC).", "PBE0-D3(BJ) relaxations and vibrations, in the DFT code (29 atoms): 124 s on 16 vCPUs (AMD EPYC).", "single points in four functionals, with PBE0's charges and bond orders, in the DFT code (29 atoms): 88 s on 16 vCPUs (AMD EPYC).", "PBE0-D3(BJ) relaxations and vibrations, in the DFT code, 2 runs (13 to 16 atoms): 30 to 90 s each on 4 vCPUs (AMD EPYC).", "single points in four functionals, with PBE0's charges and bond orders, in the DFT code, 2 runs (13 to 16 atoms): 47 to 119 s each on 4 vCPUs (AMD EPYC).", "CCSD(T) in a triple-zeta basis, and MP2 in a quadruple-zeta one, in the DFT code (29 atoms): 37 s on one H200.", "CCSD(T) in a triple-zeta basis, and MP2 in a quadruple-zeta one, in the DFT code, 2 runs (13 to 16 atoms): 43 to 837 s each on 16 vCPUs (AMD EPYC).", "PBE0-D3(BJ) single points of the two unrelaxed fragments, in the DFT code (16 atoms): 10 s on 8 vCPUs (AMD EPYC)."]}